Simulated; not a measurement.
{"formula": "TlAsO3", "space_group": "R-3", "property": "refractive index and optical absorption", "method": {"name": "r²SCAN+rVV10 by independent particles, moved to HSE06's gap, without excitons, local fields, phonons or spin–orbit coupling", "program": "dft", "known_error": "In our tests on 54 crystals with direct gaps over 1.2 eV, it missed the refractive index measured below the gap by 3% on average, while Abbe numbers were about a quarter too high, and absorption near the edge was often only half the measured."}, "notes": ["Local fields would lower the index and the absorption most for light polarised perpendicular to its layers. In our tests on four layered semiconductors, that index less the one within the layers was 0.2 to 0.6 too high, so a large birefringence may be half the real one, and a small one many times too small or of the wrong sign. If p, d or f levels of Tl form a band edge, spin–orbit coupling mixes them, which can shrink the spread between polarisations.", "The onsets share the error of HSE06's gap. In our tests on 150 semiconductors to which it gave 1 to 4 eV, HSE06 missed the measured gap by 0.3 eV on average, and was up to about 1 eV too narrow in ionic ones.", "The remaining notes are on the crystal's structure and ground state.", "The gap in r²SCAN+rVV10 is typically 20 to 30% too narrow, by our tests.", "With spin–orbit coupling a gap in r²SCAN+rVV10 is usually too narrow, so it needn't be nearer the real one than the gap without."], "caution": "Some of these results are doubtful; see the notes after them.", "structure": {"cell": {"a": 4.878, "c": 22.651}, "sites": [["Tl", "6c", 0, 0, 0.1181], ["As", "6c", 0, 0, 0.3333], ["O", "18f", 0.0001, 0.3822, 0.0456]], "relaxed_in": "r²SCAN+rVV10", "starting_structure": "a calculated one, made by putting other elements into a structure from the Materials Project or the Crystallography Open Database and relaxing it with the learned potential PET-OMat"}, "values": {"refractive_index_at_long_wavelengths": 2.09, "electronic_permittivity": 4.35, "refractive_index_at_589_nm": 2.17, "refractive_index_at_589_nm_by_polarisation": {"across c": 2.16, "along c": 2.18}, "birefringence_at_long_wavelengths": 0.014, "birefringence_at_589_nm": 0.017, "abbe_number": 18, "onset_of_direct_absorption_at_1_per_μm_eV": 3.54, "onset_above_band_gap_eV": 0.49, "onset_of_direct_absorption_at_10_per_μm_eV": 4.2, "direct_absorption_at_589_nm_per_μm": 0, "efficiency_of_an_ideal_solar_cell_0.5_μm_thick_by_direct_absorption_percent": 0.9}, "ground_state": {"method": "r²SCAN+rVV10", "program": "dft", "energy_above_hull_meV_per_atom": 0, "magnetic_order": "none"}, "notes_on_the_results": {"notes": ["Every transition is moved up by 0.59 eV, which makes the least direct gap 3.48 eV, as in HSE06. The band gap in HSE06 is 3.05 eV, and without phonons nothing is absorbed between the two.", "The transition across r²SCAN+rVV10's least direct gap, at Γ, is allowed: its Kane energy 2|p|²/m is 3.02 eV, as a mean over polarisations (0.00 across c and 9.0 along c).", "Some polarisation reaches 1 per μm at 3.49 eV, and at 4.12 eV all of them do, a spread of 0.63 eV. By axis, it is first reached at 4.12 eV across c and 3.49 eV along c.", "Up to 10 eV, the mean ε₂, smoothed by 0.1 eV, has peaks of 4.6 at 4.5 eV, 5.6 at 5.7 eV and 6.2 at 6.5 eV.", "Sunlight (AM1.5G) offers 1.6 mA/cm² above the band gap of 3.05 eV, of which a film 500 nm thick on a mirror, with no reflection at its front, absorbs 0.4 by direct transitions. With only the radiative loss of a perfect absorber with that gap, a film's efficiency would be 0.9%. With so indirect a gap a real film also absorbs with a phonon's help, as silicon does, and could be far more efficient.", "Spin–orbit coupling, which is left out, narrows the least direct gap by 0.16 eV, and may move the onsets by as much."]}, "run_times": {"this_property": ["HSE06 single point with band energies (10 atoms, 64 k-points, bands at 2 k-points): 15 s on 16 vCPUs (AMD EPYC).", "r²SCAN+rVV10 single point with independent-particle optics (10 atoms, 108 k-points, 79 bands, k·p interpolation between the k-points): 20 s on 4 vCPUs (AMD EPYC).", "r²SCAN+rVV10 single point with independent-particle optics (10 atoms, 108 k-points, 1 k-point for the optics, 17 empty bands): 19 s on 4 vCPUs (Intel Xeon).", "Together these used 6.6 vCPU-minutes."]}}